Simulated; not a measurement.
{"formula": "NiAl", "space_group": "Pm-3m", "property": "relaxed structure and formation energy", "method": {"name": "r²SCAN", "program": "dft", "known_error": "On alloys and other crystals with few anions or none in our tests, it missed measured formation enthalpies by 0.05 eV per atom and volumes by 1.5% on average. Its competing phases and elements may have used one too. Put on one zero, their energies agreed within 0.13 meV per atom in nine of ten, but about one magnetic run in fifty ended in another state."}, "notes": ["The hull is built from a list of measured and predicted phases of these elements, in the same method. Most of those were relaxed by a learned potential and then loosely by DFT, which in a few left the potential's cell as it was.", "In our tests the cohesive energies of 22 transition metals missed by 0.4 eV per atom on average, and a compound carries its elements' errors in proportion.", "The states at the Fermi level are averaged over about 0.1 eV.", "The formation energy is relative to ferromagnetic fcc Ni and fcc Al."], "structure": {"cell": {"a": 2.863}, "sites": [["Ni", "1a", 0, 0, 0], ["Al", "1b", 0.5, 0.5, 0.5]], "relaxed_in": "r²SCAN", "before_relaxation": {"source": "a calculated one from the Materials Project", "space_group": "P4/mmm", "cell": {"a": 2.752, "c": 3.099}, "sites": [["Ni", "1a", 0, 0, 0], ["Al", "1d", 0.5, 0.5, 0.5]]}}, "values": {"formation_energy_eV_per_atom": -0.676, "energy_above_hull_meV_per_atom": 0, "cohesive_energy_eV_per_atom": 4.8, "band_gap_eV": 0.0, "states_at_fermi_level_per_eV_per_atom": 0.4, "unenhanced_sommerfeld_coefficient_mJ_per_K2_per_mol_of_atoms": 0.94, "density_g_per_cm3": 6.06, "volume_Å3_per_atom": 11.74, "magnetic_order": "none", "dimensions_of_bonding": 3, "is_polar": false, "nearest_neighbours_Å": {"Ni–Al": 2.48}, "neighbours": {"Ni": "8 Al at 2.48 Å and 6 Ni at 2.86 Å", "Al": "8 Ni at 2.48 Å and 6 Al at 2.86 Å"}, "lowest_mixture_of_other_formulas": [{"formula": "Ni3Al4", "space_group": "Ia-3d", "share_of_atoms": 0.636, "formation_energy_eV_per_atom": -0.654, "structure_is_from": "the Materials Project"}, {"formula": "Ni5Al3", "space_group": "Cmmm", "share_of_atoms": 0.364, "formation_energy_eV_per_atom": -0.559, "structure_is_from": "the Materials Project"}], "energy_above_that_mixture_meV_per_atom": -57}, "measured": ["Measured at an unlisted temperature: a = 2.881 Å (Wyckoff, Crystal Structures, volume 1, 1963; COD 9008802). The relaxed volume is 1.9% smaller.", "The measured enthalpy of formation is −0.623 ± 0.041 eV per atom, by oxide melt solution calorimetry, taken here to be of the form with space group Pm-3m (Hayun et al., Intermetallics, 2020).", "Another published value of the enthalpy of formation is −0.687 ± 0.018 eV per atom, at room temperature, by solution calorimetry, taken here to be of the form with space group Pm-3m (from the paper “Enthalpy of formation of intermetallic phases from Al–Ni and Al–Ni–Ti systems”).", "The measured bulk modulus is 158 GPa (quoted by Xing et al., Journal of Materials Science & Technology, 2018).", "The measured isotropic shear modulus is 71.5 GPa, at room temperature, on a polycrystal (quoted by Noebe et al., NASA Technical Paper 3398, 1994).", "The measured isotropic Young's modulus is 188 GPa, at room temperature, on a polycrystal (quoted by Noebe et al., NASA Technical Paper 3398, 1994).", "The measured isotropic Poisson's ratio is 0.313, at room temperature, on a polycrystal (quoted by Noebe et al., NASA Technical Paper 3398, 1994).", "The measured hardness is 2.14 GPa, a Knoop hardness on (100), in the load-independent limit, from indentations under 25–500 g, on a single crystal (Weaver et al., Materials Science and Engineering A, 2003).", "The measured melting point is 1955 K, by differential thermal analysis (quoted by Noebe et al., NASA Technical Paper 3398, 1994).", "The measured heat capacity is 22.95 J/(K·mol of atoms), at 300 K (quoted by Nath et al., arXiv:1603.06924, 2016).", "The measured resistivity is 9.8 μΩ cm, near room temperature (quoted by Smith, thesis, 1995).", "The measured work function is 4.81 eV, of the clean (110) face, by photoemission, on a single crystal (Hanbicki et al., arXiv:cond-mat/0205623, 2002).", "The measured elastic constants are C₁₁ = 199 GPa, C₁₂ = 137 GPa and C₄₄ = 116 GPa (quoted by Xing et al., Journal of Materials Science & Technology, 2018).", "A measured enthalpy of formation is usually for about 298 K, and from the elements in their standard states. It includes zero-point motion and the heat that the compound and its elements take up from 0 K, which a calculated formation energy leaves out.", "Measured: band gap 0 eV (CsCl structure, metallic, no gap).", "Measured: density 5.86 g/cm³.", "Measured: density 5.9 g/cm³ (298 K).", "Measured: formation enthalpy -28.3 kcal/mol (CsCl type, 298 K).", "Measured: formation enthalpy -120 kJ/mol (give or take 0.041, by oxide melt solution calorimetry).", "Measured: formation enthalpy -28.3 kcal/mol, or -0.614 eV/atom (CsCl type, 298 K).", "Measured: volume 11.96 Å³/atom (diffraction)."], "notes_on_the_results": {"notes": ["DFT reaches this structure both by itself and after a learned potential has taken the relaxation's first steps. No distortion of lower symmetry was looked for, except any that an order of spins or orbitals brings, so the crystal may be unstable against one.", "The crystal's relaxation began in space group P4/mmm with 2 atoms in the primitive cell, and ended within 0.03 Å of the higher symmetry of space group Pm-3m.", "Learned potentials relaxed some other structures of this formula and put them higher, and DFT didn't calculate them, so one may still be lower. The nearest are in space groups P2_13, R-3 and P6/mmm, and are estimated to lie about 40, 50 and 190 meV per atom higher.", "The relaxed crystal is itself among the listed phases, one from the Materials Project, and the Materials Project or the COD lists a sample in its space group.", "No lower state came from starting with parallel spins."]}, "run_times": {"relaxation_and_ground_state": ["The learned potential PET-OMat, first guess at the structure, which DFT may not use (2 atoms): 9 s on 4 vCPUs (AMD EPYC).", "r²SCAN single point, 5 runs (2 atoms): from 5 s (360 k-points, spin-polarised) to 7 s (2,304 k-points, spin-polarised, light settings) on 4 vCPUs (AMD EPYC), summing to 28 s.", "r²SCAN relaxation, 4 runs (2 atoms): from 6 s (1,458 k-points, 2 steps) to 16 s (8,670 k-points, 5 steps) on 4 vCPUs (AMD EPYC), summing to 39 s.", "r²SCAN single point with band energies (2 atoms, 1,764 k-points, bands at 693 k-points): 8 s on 4 vCPUs (AMD EPYC).", "Together these used 5.6 vCPU-minutes."]}}